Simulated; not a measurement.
{"formula": "YF3", "space_group": "Pnma", "property": "relaxed structure and ground state", "method": {"name": "MS2", "program": "VASP 6.6.1", "in_general": "The crystal is relaxed with density functional theory in VASP, a plane-wave PAW code, using MS2, a meta-GGA functional, with spin. DFT starts from a learned potential's guess (PET-MAD or PET-OMat) where that lies near the starting structure, and from the starting structure too where the guess goes far. A few collinear magnetic orders are tried wherever a moment survives, and the relaxation keeps the starting symmetry unless such an order lowers it. All this is at 0 K, for perfectly ordered crystals, without zero-point energy, spin–orbit coupling, a Hubbard U or long-range dispersion forces. VASP gives the energies, forces and stresses, and our own optimiser moves the atoms and the cell, with the stress corrected for the finite cutoff. In our tests, runs on one structure settled in states up to 0.17 eV per atom apart, and volumes were up to 8% too small."}, "values": {"volume_Å3_per_atom": 11.99, "density_g_per_cm3": 5.05, "formation_energy_eV_per_atom": -4.145, "band_gap_eV": 8.37, "least_direct_gap_eV": 8.4, "magnetic_order": "none"}, "structure": {"cell": {"a": 6.373, "b": 6.871, "c": 4.379}, "sites": [["Y", "4c", 0.1311, 0.25, 0.0616], ["F", "4c", 0.4774, 0.25, 0.9118], ["F", "8d", 0.165, 0.5634, 0.8793]], "relaxed_in": "MS2", "starting_structure": "a measured one from the Crystallography Open Database", "before_relaxation": {"space_group": "Pnma", "cell": {"a": 6.353, "b": 6.85, "c": 4.393}, "sites": [["Y", "4c", 0.134, 0.25, 0.059], ["F", "4c", 0.472, 0.25, 0.899], ["F", "8d", 0.165, 0.56, 0.863]]}}, "measured": ["Measured at an unlisted temperature: a = 6.353 Å, b = 6.850 Å and c = 4.393 Å (Zalkin and Templeton, Journal of the American Chemical Society 75, 2453, 1953; COD 4124705). The relaxed volume is 0.3% larger. In the measured cell, the relaxed fractional coordinates put every atom within 0.08 Å of its measured place."], "notes_on_the_results": {"notes": ["Relaxed YF₃: space group Pnma, 16 atoms in the primitive cell, 11.99 Å³ per atom, 5.05 g/cm³", "Neighbours: Y has 9 F at 2.29 to 2.51 Å. F1 has 3 Y (1 at 2.29, 1 at 2.30 and 1 at 2.51 Å). F2 has 3 Y (2 at 2.30 and 1 at 2.31 Å). The shortest Y–Y distance is 3.59 Å.", "Formation energy: −4.145 eV per atom, from hcp Y (space group P6_3/mmc, ferromagnetic in MS2, unlike the real metal) and F₂ molecules.", "Magnetism: no moments survive from a start with parallel spins.", "Band gap (MS2): 8.37 eV, indirect, from the zone-boundary point k = (0, 0, 0.5) to Γ. The least direct gap is 8.40 eV, at the zone-boundary point k = (0, 0, 0.5). Here k is in the reciprocal axes of the conventional cell."]}, "run_times": {"this_calculation": ["VASP, MS2 single point, 2 runs (16 atoms): 3.8 min (24 k-points, spin-polarised, light settings) and 6.2 min (120 k-points) on 4 vCPUs (AMD EPYC).", "The learned potential PET-OMat, finite-difference Hessian to precondition DFT's relaxation (16 atoms): 8 s on 4 vCPUs (AMD EPYC).", "VASP, MS2 relaxation (16 atoms, 24 k-points, 3 steps): 2.5 min on 16 vCPUs (AMD EPYC).", "VASP, MS2 single point with band energies (16 atoms, 48 k-points, bands at 107 k-points): 18 min on 4 vCPUs (AMD EPYC).", "Together these used 2.6 vCPU-hours."]}}